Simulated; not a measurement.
{"film": "amorphous sp²-bonded BN", "guest": "Pb", "method": "Plane-wave PAW DFT in our DFT code, at Γ, in fixed periodic cells with one added atom of the guest. Many starts were proposed by a learned potential, and r²SCAN found every structure here, with a cutoff of 330 eV, coarse grids and a held total spin. Energies are single points at those structures, with a free spin and the program's search for lower electronic states, in r²SCAN, r²SCAN+rVV10 and PBEsol at 570 eV, and in HSE06 and DD-PBE0 at 510 eV. (The cutoffs are smooth, and the program's warnings quote their upper ends, 10% higher.) Another method may prefer another site, spin or path than r²SCAN's. DD-PBE0 is PBE0 with 1/ε∞ of exact exchange, here 0.27. A full shell with a wide gap was tested for a magnetic state only in r²SCAN. There is no spin–orbit coupling, and no thermal or zero-point term. A cell's highest filled and lowest empty Kohn–Sham levels are given where they lie at the guest, shifted for its images, which can put them outside the gap.", "cells": "The film is modelled by 5 periodic cells, with no surface, which were chosen from 12 for a low energy and a wide gap. Each was built from chosen groups, with no dangling bond, by Wooten, Winer and Weaire's bond switching on our own rough springs, at a chosen 2.1 g/cm³, so its chemistry is assumed, and a deposited film has more defects. The learned potential PET-MAD-S 1.6 then relaxed each, with or without a brief anneal, and kept whichever of 20 or more local disturbances lowered it, and r²SCAN+rVV10 relaxed it to zero stress. This record uses 3 of them.", "check_against_measurements": "We found no measured energy of solution or charge level to check these against. Ten ions' bonds in silica, two silicate glasses and As₂Se₃ were a mean of 3.7% from those in X-ray absorption, and mostly too long, which missed our mark of 3%. The measured ions have compensating charges nearby, which these lack, and six are in a glass of another composition.", "known_errors": "Cells scatter by a median 0.14 eV, and in 10 trials another seed's first search moved the stablest energy by a mean of 0.15 eV (each about 6% of a typical one), and at worst by 0.65 eV. In cells four times as large, 9 energies at charge +1 moved by a mean of 0.02 eV (about 1%), 16 at +2 by 0.10 eV (2%), and 10 at higher charges by 0.25 eV (5%), and at worst by 0.53 eV. About a tenth of charged sites have a potential that is centred away from the guest, and can be further off. VASP's r²SCAN, at the same structures, differed from 21 energies of solution by a mean of 0.04 eV (1.5%). A search twice as hard found a site over 0.1 eV lower for 16 of 81 charges, and ended that much higher for 3. Real films have rarer and deeper sites, and other defects, than a few small cells do, and their density may differ.", "film_alone": {"atoms_in_a_cell": {"B": 66, "N": 66}, "density_g_per_cm3": 2.14, "r²SCAN_permittivity_at_Γ_as_a_median_of_three_cells": {"static": 5.74, "optical": 3.69}, "gap_at_Γ_eV": {"r²SCAN": 2.53, "r²SCAN+rVV10": 2.5, "PBEsol": 1.99, "HSE06": 3.39, "DD-PBE0": 4.33}, "flaws_summed_over_these_cells": {"B with 4 bonds": 2}}, "definitions": "An energy of solution is that of moving one atom from its own crystal (fcc Pb, relaxed in each semilocal method on a dense mesh), or from the vacuum, to the lowest site found in a cell. Any electrons go to or from the middle of that method's gap. A real contact sets another Fermi level, and each eV higher adds the charge × 1 eV, so a negative energy needn't mean that the metal dissolves. A charge is the whole cell's, and needn't be the guest's oxidation state. Its images are corrected by Kumagai and Oba's scheme. Charges from 0 to +3 were tried. A learned potential relaxed over 100 starts in a cell, in its voids and its bonds, and at each charge r²SCAN relaxed the lowest few and some others. The guest replaces no atom, so a slow reaction with the film could end lower. A charge has values only if r²SCAN leaves no loose electron, hole or spin in the film in at least half of the cells, though the film's own bonds may take up or give a pair of electrons. A level under 0 or over the gap lies in a band. Two of the film's atoms count as bonded up to 0.33 Å over their covalent radii's sum, unless both are Si, Ge, B or P and they share two or more N, O or C neighbours. A bond is listed as broken or made only if their distance also changes by over 0.5 Å, and a metal's contacts with metals, Si or Ge aren't listed.", "stablest_charge_at_mid-gap": {"r²SCAN": "0", "r²SCAN+rVV10": "0", "PBEsol": "0", "HSE06": "0", "DD-PBE0": "0"}, "its_mean_energy_of_solution_eV": {"from_its_crystal": {"r²SCAN+rVV10": -0.52, "PBEsol": -0.51}, "from_the_free_atom": {"r²SCAN": -3.12, "r²SCAN+rVV10": -3.62, "PBEsol": -3.86, "HSE06": -3.05, "DD-PBE0": -3.03}}, "references'_moments_μB": {"the_free_atom": 2.0}, "mean_charge_levels_over_the_valence_edge_eV": {"r²SCAN": {"+2/0": 0.29}, "r²SCAN+rVV10": {"+2/0": 0.28}, "PBEsol": {"+2/0": 0.04}, "HSE06": {"+2/0": 0.87}, "DD-PBE0": {"+2/0": 1.36}}, "methods_agree_on": {"the_stablest_charge": true, "the_sign_from_its_crystal": true, "the_sign_from_the_free_atom": true}, "by_charge": {"0": {"mean_from_its_crystal_eV": {"r²SCAN+rVV10": -0.52, "PBEsol": -0.51}, "mean_from_the_free_atom_eV": {"r²SCAN": -3.12, "r²SCAN+rVV10": -3.62, "PBEsol": -3.86, "HSE06": -3.05, "DD-PBE0": -3.03}, "r²SCAN_lowest_sites": {"cell 1": {"from_its_crystal_eV": -0.85, "film's_bonds_changed": {"broken": {"B–N": 11}, "made": {"B–N": 15}}, "neighbours_Å": "N 2.40, B 2.40, N 2.56", "guest's_Bader_charge_e": 0.74, "cell's_moment_μB": 0, "highest_filled_level": {"over_the_film's_valence_edge_eV": 0.3, "share_on_the_guest": 0.33}, "atoms_within_3.6_Å_of_the_guest_xyz": "N 1.37 -1.25 -1.52; B -0.26 -2.36 0.39; N 2.44 -0.09 0.78; B 2.57 -1.21 -0.41; B 1.38 -0.38 -2.70; N -2.47 -0.81 1.76; B -1.51 -1.73 2.29; N 0.36 -3.26 -0.53; B 3.04 1.22 0.74; B 1.04 -2.71 -1.72; N -1.02 -2.85 1.49; N -2.60 1.67 1.65; B -2.45 0.52 2.46"}, "cell 2": {"film's_bonds_changed": {"broken": {"B–N": 3}, "made": {"B–N": 4}}, "neighbours_Å": "N 2.27, N 2.67, B 2.79", "guest's_Bader_charge_e": 1.25, "cell's_moment_μB": 0}, "cell 3": {"from_its_crystal_eV": -1.31, "film's_bonds_changed": {"broken": {"B–N": 6}, "made": {"B–B": 1, "B–N": 8}}, "neighbours_Å": "N 2.38, N 2.44", "guest's_Bader_charge_e": 1.25, "cell's_moment_μB": 0}}}, "+2": {"mean_from_the_free_atom_eV": {"r²SCAN+rVV10": -1.67, "PBEsol": -1.94, "HSE06": -1.4, "DD-PBE0": -1.42}, "r²SCAN_lowest_sites": {"cell 1": {"charge_correction_in_that_eV": 1.22, "film's_bonds_changed": {"broken": {"B–N": 11}, "made": {"B–N": 15}}, "neighbours_Å": "N 2.39, N 2.42", "guest's_Bader_charge_e": 1.24, "cell's_moment_μB": 0, "lowest_empty_level": {"over_the_film's_valence_edge_eV": -0.49, "share_on_the_guest": 0.44}}, "cell 2": {"from_its_crystal_eV": 0.63, "charge_correction_in_that_eV": 0.88, "film's_bonds_changed": {"broken": {"B–N": 2}, "made": {"B–N": 2}}, "neighbours_Å": "N 2.23, N 2.62, N 2.71", "guest's_Bader_charge_e": 1.27, "cell's_moment_μB": 0, "atoms_within_3.6_Å_of_the_guest_xyz": "N -0.68 -1.99 0.74; N -0.56 0.76 2.45; N 1.53 -2.24 -0.07; N 0.70 -0.42 -2.70; B -1.59 1.55 1.80; B 0.50 -2.72 0.88; B -0.18 -1.61 -2.68; B 0.04 0.83 -3.07; N -1.35 0.94 -2.73; B 1.62 -2.40 -1.48; B 2.17 -0.40 -2.43; N -2.80 0.75 1.57; B -2.19 -0.23 -2.60; B -2.71 -0.66 1.97; B -1.85 -2.65 1.15; B 2.76 -1.94 0.62; N 3.14 -0.72 1.20; B 0.61 0.86 3.31; B 1.86 2.35 1.79; B -0.90 -0.31 3.40; B 3.44 0.58 0.59; N -1.37 2.91 1.49"}, "cell 3": {"charge_correction_in_that_eV": 1.29, "film's_bonds_changed": {"broken": {"B–N": 1}, "made": {"B–N": 3}}, "neighbours_Å": "N 2.43, N 2.52", "guest's_Bader_charge_e": 1.35, "cell's_moment_μB": 0, "lowest_empty_level": {"over_the_film's_valence_edge_eV": 0.62, "share_on_the_guest": 0.62}}}}}, "charges_with_no_value": {"+1": "In r²SCAN an electron lies in the film, away from the guest, in most or all of the cells.", "+3": "In r²SCAN a hole lies in the film, or in a new bond between its anions, in most or all of the cells."}, "doubts": ["Some of these results are doubtful; see the notes after them."], "notes_on_the_results": {"doubts": ["No lower charge than the stablest was tried.", "At charge 0 in cell 1, the guest binds to or undoes a flaw of the cell's own (B with 4 bonds), which may hold some of the charge, and may be rarer in a real film.", "At charge 0 in cell 1, the film ends 2.35 eV lower in r²SCAN once the guest is taken out again, and that gain isn't counted.", "At charge 0 in cell 2, the film ends 2.57 eV lower in r²SCAN once the guest is taken out again, and that gain isn't counted.", "At charge +2 in cell 1, the guest binds to or undoes a flaw of the cell's own (B with 4 bonds), which may hold some of the charge, and may be rarer in a real film.", "At charge +2 in cell 1, the film ends 2.35 eV lower in r²SCAN once the guest is taken out again, and that gain isn't counted.", "At charge +2 in cell 2, the film ends 2.57 eV lower in r²SCAN once the guest is taken out again, and that gain isn't counted.", "At charge +2 in cell 3, the film ends 0.98 eV lower in r²SCAN once the guest is taken out again, and that gain isn't counted."]}, "run_times": ["the guest's starting places, by geometry alone, 3 runs: 15 to 19 s each on 4 vCPUs (AMD EPYC 9755).", "relaxations with a learned potential, and not DFT, 24 runs (133 atoms): 4 to 28 s each on one shared H100.", "relaxations at each charge, in r²SCAN at the searches' cutoff, in our DFT code, 3 runs (133 atoms): 81 to 146 s each on one H100.", "single points in r²SCAN, then r²SCAN+rVV10, then PBEsol, with the search for lower states, in our DFT code, 12 runs (132 to 133 atoms): 33 to 322 s each on 8 vCPUs (AMD EPYC, AMD EPYC 9755).", "single points in HSE06, then DD-PBE0, with the search for lower states, in our DFT code, 3 runs (132 atoms): 12 to 15 s each on one H200.", "relaxations at each charge, in r²SCAN at the searches' cutoff, in our DFT code, 3 runs (133 atoms): 445 to 1,364 s each on 4 vCPUs (AMD EPYC 9755).", "relaxations of the film with the guest taken out, in r²SCAN at the searches' cutoff, in our DFT code, 8 runs (132 atoms): 100 to 1,140 s each on 4 vCPUs (AMD EPYC 9755).", "single points in r²SCAN, with the search for lower states, in our DFT code, 8 runs (132 atoms): 38 to 582 s each on 8 vCPUs (AMD EPYC 9755).", "single points in HSE06, then DD-PBE0, with the search for lower states, in our DFT code, 9 runs (133 atoms): 13 to 33 s each on one H100.", "the free atom in r²SCAN, in our DFT code (1 atoms): 520 s on 8 vCPUs (AMD EPYC).", "the free atom in r²SCAN+rVV10, in our DFT code (1 atoms): 533 s on 8 vCPUs (AMD EPYC).", "the free atom in PBEsol, in our DFT code (1 atoms): 472 s on 8 vCPUs (AMD EPYC).", "the free atom in HSE06, in our DFT code (1 atoms): 110 s on 8 vCPUs (AMD EPYC).", "the free atom in DD-PBE0, in our DFT code (1 atoms): 169 s on 8 vCPUs (AMD EPYC 9755).", "the guest's own crystal, relaxed in r²SCAN, in our DFT code (1 atoms): 16 s on 8 vCPUs (AMD EPYC).", "the guest's own crystal, relaxed in r²SCAN+rVV10, in our DFT code (1 atoms): 16 s on 8 vCPUs (AMD EPYC).", "the guest's own crystal, relaxed in PBEsol, in our DFT code (1 atoms): 12 s on 8 vCPUs (AMD EPYC)."]}